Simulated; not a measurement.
{"material": "P6₃/mmc Ru(10-10) on I-4 Ni₃P(110)", "family": "joints between two conductors", "design": {"substrate": "Ni3P", "film": "Ru", "fit": 1}, "method": "One abrupt interface between two stoichiometric slabs in vacuum, at 0 K, with the film strained to the substrate. Indices are on the axes of each space group's standard setting. Each crystal was relaxed beforehand in r²SCAN+rVV10 in VASP. The learned potential PET-MAD ranked its faces and endings, and with D3 chose the arrangement, and but for magnetic metals and some other magnets set the film's thinning and inner displacements and each slab's far face, which DFT holds as they are. r²SCAN+rVV10 in our DFT code (PAW, 480 eV, dipole correction) relaxed up to 6 Å on each side of the interface, and the same atoms of each slab alone, for up to three pairs of endings. The values are those of the pair with the highest work of separation less the cost of its two cuts, which is the potential's less what the bare slabs gain in DFT.", "check_against_measurements": {"summary": "The works were compared with published values for 30 pairs. The 6 pairs of solid elements, whose values rest on estimated surface energies, were 0.27 J/m² off (root mean square), but the 24 of a metal on a carbide, nitride or boride, mostly measured as liquid drops and then raised by 28% (the median by which the solid metals' calculated surface energies exceed their liquids' measured surface tensions), were 1.3 J/m² too high on average, and their differences hardly beat predicting none (1.15 against 1.26 J/m²). The work functions of 41 faces, nearly all of elements, were 0.31 eV off, and 0.11 eV too low on average. Works between other compounds, and the distance, are unchecked. About a fifth of the library was added after this comparison: most of its magnets, ordered alloys and semimetals, every crystal of over 24 atoms, and those with Pr, Nd or a noble gas.", "properties": {"work of separation": {"bar": "missed, with an error in a change of 1.18 J/m², against a bar of 0.45 and 1.44 for predicting no change", "least_change_taken_as_resolved": "1.45 J/m²"}, "contact potential": {"bar": "missed, with an error in a change of 0.41 eV, against a bar of 0.30 and 0.82 for predicting no change", "least_change_taken_as_resolved": "0.45 eV"}}}, "warnings": ["Nothing tests how far the two crystals would react in time, or whether this interface could be grown. Other faces, endings or oxygen contents can give very different values."], "substrate": {"formula": "Ni3P", "space_group": "I-4", "lattice_lengths_A": [8.844, 8.844, 4.317], "face": "(110)", "cells_in_the_ending": 1, "outer_planes_before_relaxing": "Ni₂, NiP at 0.4 Å, P at 1.0 Å, Ni at 1.3 Å", "on_the_relaxed_bare_face": "each element's outermost atom lies at a depth of 0.0 Å for Ni and 0.2 Å for P", "bare_work_function_eV": 4.89}, "film": {"formula": "Ru", "space_group": "P6_3/mmc", "lattice_lengths_A": [2.699, 2.699, 4.267], "face": "(10-10)", "cells_in_the_ending": 1, "outer_planes_before_relaxing": "Ru, Ru at 0.8 Å, Ru at 2.3 Å", "note": "The lattice lengths are the unstrained crystal's, and the bare levels the strained film's.", "bare_work_function_eV": 4.86}, "fit": "5 cells of Ru(10-10) on 2 of Ni₃P(110), with [2-423] along [1-1-1], in 54.0 Å² and 114 atoms; the film is strained by −1.6% and −4.7% in the plane and +2.2% along its normal", "values": {"work_of_separation_J_per_m2": 4.19, "shortest_distance_across_A": 2.26, "contact_potential_eV": -0.03}, "standard_errors": {}, "definitions": {"work_of_separation_J_per_m2": "The energy to part the interface into two relaxed slabs, with the film still strained.", "shortest_distance_across_A": "The shortest distance between an atom of the substrate and one of the film.", "contact_potential_eV": "The film's work function less the substrate's, on the bare faces that join."}, "search": ["the learned potential PET-MAD, with D3's dispersion, relaxed 32 placings, and has a work of separation of 4.46 J/m² for this one", "Ni₃P ends, before relaxing and in one cell of its face, in Ni₂, NiP at 0.4 Å, P at 1.0 Å, Ni at 1.3 Å", "Ru ends, before relaxing and in one cell of its face, in Ru, Ru at 0.8 Å, Ru at 2.3 Å"], "other_endings": [], "bonding": "shortest distance across 2.26 Å (Ru–P, the film's atom first); contacts within 1.17 times their covalent radii and 0.7 Å of both atoms' shortest: Ru–P 7.4 per nm² at 2.26–2.92 Å, Ru–Ni 42.6 per nm² at 2.37–2.98 Å", "structure": {"cell_A": [[-2.158, 6.254, 0.0], [-8.634, 0.0, 0.0], [0.0, 0.0, 35.84]], "symbols": "Ni Ni P Ni P Ni Ni Ni Ni Ni Ni P Ni P Ni Ni Ni Ni P Ni P Ni Ni Ni Ni Ni Ni P Ni P Ni Ni Ni Ni P Ni P Ni Ni Ni Ni Ni Ni P Ni P Ni Ni Ni Ni P Ni P Ni Ni Ni Ni Ni Ni P Ni P Ni Ni Ru Ru Ru Ru Ru Ru Ru Ru Ru Ru Ru Ru Ru Ru Ru Ru Ru Ru Ru Ru Ru Ru Ru Ru Ru Ru Ru Ru Ru Ru Ru Ru Ru Ru Ru Ru Ru Ru Ru Ru Ru Ru Ru Ru Ru Ru Ru Ru Ru Ru", "substrate_atoms": 64, "positions_from_the_learned_potential_A": [[-9.6, 5.36, 6.51], [-8.61, 2.96, 6.56], [-7.45, 4.74, 6.68], [-1.06, 0.66, 6.79], [-3.2, 1.2, 7.11], [-2.06, 3.03, 7.59], [-2.15, 5.59, 8.58], [-8.65, 4.32, 8.64], [-8.64, 1.93, 8.94], [-2.17, 0.71, 9.07], [-2.12, 3.34, 9.97], [-7.64, 5.22, 10.3], [-9.79, 5.62, 10.88], [-3.16, 1.64, 10.83], [-8.65, 3.45, 11.2], [-0.98, 1.04, 11.26], [-7.44, 5.21, 12.55], [-2.16, 2.83, 12.58], [-9.63, 4.64, 12.95], [-3.3, 0.67, 12.91], [-1.17, 1.08, 13.55], [-8.6, 2.95, 13.87], [-8.64, 5.59, 14.69], [-2.19, 4.33, 14.84], [-2.18, 1.97, 15.27], [-8.61, 0.71, 15.33], [-8.59, 3.3, 16.27], [-9.72, 5.13, 16.59], [-7.52, 5.64, 16.91], [-1.02, 1.57, 17.12], [-2.21, 3.43, 17.5], [-3.19, 0.9, 17.51], [-5.28, 5.36, 6.51], [-4.3, 2.96, 6.56], [-3.13, 4.74, 6.68], [-5.37, 0.66, 6.79], [-7.52, 1.2, 7.11], [-6.38, 3.03, 7.59], [-6.47, 5.59, 8.58], [-4.33, 4.32, 8.64], [-4.33, 1.93, 8.94], [-6.49, 0.71, 9.07], [-6.43, 3.34, 9.97], [-3.32, 5.22, 10.3], [-5.48, 5.62, 10.88], [-7.48, 1.64, 10.83], [-4.34, 3.45, 11.2], [-5.3, 1.04, 11.26], [-3.14, 5.23, 12.56], [-6.49, 2.83, 12.57], [-5.31, 4.63, 12.97], [-7.67, 0.68, 12.94], [-5.47, 1.06, 13.48], [-4.26, 2.93, 13.83], [-4.33, 5.59, 14.72], [-6.49, 4.33, 14.86], [-6.56, 1.96, 15.13], [-4.25, 0.7, 15.21], [-4.24, 3.31, 16.18], [-5.41, 5.09, 16.67], [-3.27, 5.57, 16.95], [-5.34, 1.59, 16.85], [-6.51, 3.36, 17.5], [-7.42, 0.87, 17.52], [-7.52, 0.97, 29.33], [-5.14, 1.59, 28.57], [-7.08, 2.22, 27.04], [-4.71, 2.84, 26.23], [-7.51, 0.97, 24.66], [-5.13, 1.6, 23.83], [-7.08, 2.22, 22.28], [-4.69, 2.84, 21.47], [-7.51, 0.96, 20.03], [-5.2, 1.59, 19.09], [-2.77, 2.22, 29.33], [-9.03, 2.84, 28.57], [-2.33, 3.47, 27.04], [-8.59, 4.09, 26.23], [-2.77, 2.22, 24.66], [-9.03, 2.84, 23.85], [-2.34, 3.47, 22.26], [-8.6, 4.09, 21.49], [-2.79, 2.26, 19.85], [-8.89, 2.82, 18.99], [-6.65, 3.47, 29.33], [-4.28, 4.09, 28.57], [-6.22, 4.72, 27.04], [-3.85, 5.34, 26.23], [-6.65, 3.47, 24.66], [-4.27, 4.09, 23.84], [-6.21, 4.71, 22.28], [-3.85, 5.33, 21.46], [-6.64, 3.5, 20.0], [-4.33, 4.15, 18.89], [-1.91, 4.72, 29.33], [-8.16, 5.35, 28.57], [-10.11, 5.97, 27.04], [-5.57, 0.34, 26.23], [-1.9, 4.72, 24.66], [-8.16, 5.34, 23.84], [-10.12, 5.97, 22.28], [-5.57, 0.32, 21.49], [-1.92, 4.67, 19.88], [-8.22, 5.33, 19.18], [-5.79, 5.97, 29.33], [-1.25, 0.34, 28.57], [-3.2, 0.97, 27.04], [-0.82, 1.59, 26.23], [-5.79, 5.97, 24.66], [-1.26, 0.34, 23.82], [-3.2, 0.96, 22.25], [-0.84, 1.61, 21.46], [-5.79, 5.98, 19.91], [-1.24, 0.35, 19.18]], "relaxed_positions_A": [[-9.6, 5.36, 6.51], [-8.61, 2.96, 6.56], [-7.45, 4.74, 6.68], [-1.06, 0.66, 6.79], [-3.2, 1.2, 7.11], [-2.06, 3.03, 7.59], [-2.15, 5.59, 8.58], [-8.65, 4.32, 8.64], [-8.64, 1.93, 8.94], [-2.17, 0.71, 9.07], [-2.12, 3.34, 9.97], [-7.64, 5.22, 10.3], [-9.79, 5.62, 10.88], [-3.16, 1.64, 10.83], [-8.65, 3.45, 11.2], [-0.98, 1.04, 11.26], [-7.45, 5.21, 12.55], [-2.17, 2.82, 12.6], [-9.64, 4.63, 12.96], [-3.32, 0.67, 12.92], [-1.17, 1.07, 13.57], [-8.61, 2.96, 13.9], [-8.65, 5.59, 14.68], [-2.2, 4.34, 14.84], [-2.17, 1.99, 15.29], [-8.61, 0.72, 15.38], [-8.6, 3.35, 16.32], [-9.78, 5.19, 16.58], [-7.58, 5.69, 16.95], [-1.03, 1.61, 17.15], [-2.19, 3.49, 17.58], [-3.18, 0.92, 17.59], [-5.28, 5.36, 6.51], [-4.3, 2.96, 6.56], [-3.13, 4.74, 6.68], [-5.37, 0.66, 6.79], [-7.52, 1.2, 7.11], [-6.38, 3.03, 7.59], [-6.47, 5.59, 8.58], [-4.33, 4.32, 8.64], [-4.33, 1.93, 8.94], [-6.49, 0.71, 9.07], [-6.43, 3.34, 9.97], [-3.32, 5.22, 10.3], [-5.48, 5.62, 10.88], [-7.48, 1.64, 10.83], [-4.34, 3.45, 11.2], [-5.3, 1.04, 11.26], [-3.14, 5.22, 12.56], [-6.5, 2.81, 12.59], [-5.32, 4.62, 12.96], [-7.68, 0.68, 12.95], [-5.46, 1.05, 13.5], [-4.27, 2.94, 13.86], [-4.33, 5.59, 14.69], [-6.53, 4.34, 14.83], [-6.56, 1.97, 15.13], [-4.23, 0.75, 15.26], [-4.25, 3.37, 16.24], [-5.48, 5.17, 16.57], [-3.34, 5.59, 16.98], [-5.36, 1.66, 16.88], [-6.49, 3.46, 17.57], [-7.44, 0.9, 17.6], [-7.49, 0.94, 29.42], [-5.11, 1.56, 28.67], [-7.06, 2.18, 27.13], [-4.68, 2.81, 26.33], [-7.49, 0.93, 24.75], [-5.11, 1.56, 23.92], [-7.05, 2.18, 22.35], [-4.66, 2.81, 21.52], [-7.49, 0.91, 20.1], [-5.19, 1.56, 19.14], [-2.74, 2.19, 29.42], [-9.0, 2.81, 28.67], [-2.31, 3.44, 27.13], [-8.57, 4.06, 26.33], [-2.74, 2.19, 24.75], [-9.0, 2.81, 23.93], [-2.31, 3.45, 22.34], [-8.58, 4.06, 21.56], [-2.77, 2.21, 19.88], [-8.87, 2.79, 19.07], [-6.63, 3.44, 29.42], [-4.25, 4.06, 28.67], [-6.19, 4.69, 27.13], [-3.82, 5.31, 26.33], [-6.62, 3.44, 24.75], [-4.25, 4.06, 23.92], [-6.18, 4.66, 22.35], [-3.82, 5.31, 21.51], [-6.61, 3.47, 20.06], [-4.28, 4.09, 19.01], [-1.88, 4.69, 29.42], [-8.14, 5.31, 28.67], [-10.08, 5.94, 27.13], [-5.55, 0.31, 26.33], [-1.88, 4.69, 24.75], [-8.13, 5.31, 23.92], [-10.09, 5.95, 22.35], [-5.54, 0.29, 21.55], [-1.87, 4.62, 19.96], [-8.18, 5.29, 19.21], [-5.76, 5.94, 29.42], [-1.23, 0.31, 28.67], [-3.17, 0.93, 27.13], [-0.8, 1.56, 26.33], [-5.76, 5.94, 24.75], [-1.23, 0.31, 23.92], [-3.17, 0.92, 22.33], [-0.82, 1.58, 21.53], [-5.76, 5.97, 19.97], [-1.19, 0.32, 19.21]], "largest_force_eV_per_A": 0.027}, "run_times": ["structure search with the learned potential PET-MAD and D3 (114 atoms): 124 s on 16 vCPUs (Intel Xeon).", "r²SCAN+rVV10 relaxation of a slab in our DFT code, 3 runs (50 to 114 atoms): 68 to 333 s each on 16 vCPUs (AMD EPYC).", "r²SCAN+rVV10 single point of a slab in our DFT code, 3 runs (50 to 114 atoms): 67 to 513 s each on 16 vCPUs (AMD EPYC, Intel Xeon)."]}